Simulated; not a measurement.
{"step": "TiCpCl3* + AlH(CH3)2* → TiCpCl2* + AlH(CH3)2Cl*", "abbreviations": {"Cp": "cyclopentadienyl, C5H5"}, "face": "γ-TiAl(110)", "about": "Part of a network of reactions for the thermal atomic layer deposition of TiAl on itself. The slab was cut from the crystal at rev-vdW-DF2's lattice (a = 2.808, c = 4.064 Å), and is 8.4 Å thick, with its lowest 57% of atoms held and Al outermost. Its indices are those of the usual four-atom cell, whose a is √2 times that one. In rev-vdW-DF2 it had the lowest surface energy, by only 1 to 3%, of 8 endings of 5 low-index faces that aren't polar, each in its smallest cell, at chemical potentials midway between those of the film's equilibria with its two neighbouring solids. In rev-vdW-DF2's tests of this slab with Cl, CO and an adatom, a finer k-mesh than the energies' moved an energy of adsorption by up to 0.02 eV (1.3%), a wider cell (where the site was the same) by 0.02 eV (1.4%), and more held layers by 0.09 eV (6.0%), where the percentages are of those energies' mean size. The film is taken to be this form of the crystal, though it may grow in another, or be amorphous. The clean slab has no moment in rev-vdW-DF2, but r²SCAN+rVV10 has a magnetic state that is 5 meV an atom lower, which isn't used.", "method": "Plane-wave PAW DFT in our DFT code. rev-vdW-DF2 made the structures and vibrations, from starts that learned potentials proposed, and r²SCAN+rVV10, optB88-vdW and RPBE are single points on those structures. optB88-vdW is close kin to rev-vdW-DF2, so their agreement shows little, and RPBE has no dispersion, so it binds large fragments too weakly. A star marks what is adsorbed. Each fragment is alone in its cell on a clean face, where a film that grows is crowded and rough. Energies are electronic, with no zero-point energy unless they say so. The slab is Al64Ti48, with its lowest 64 atoms held, in a cell of 1.83 nm² by 27.5 Å, with a dipole correction. Its k-mesh is 2×2 shifted for structures and 2×2 shifted for energies, which are extrapolated from a Gaussian smearing of 0.2 eV. Each energy had a search for lower electronic states. rev-vdW-DF2's also tested for a magnet, and the other methods have spin only where it found one. Wavenumbers are with the slab held still, so by the reduced mass the stretch of a bond to one of its atoms is too low, by up to about half where that atom is much the lighter. Reactants and products are each at their lowest found, and apart, from runs that aren't among those timed here. For a metal complex that any cycle doses, a whole silane, H2, O2, O3 and N2O, that is only among the forms in which it lands from the gas. Atoms count as bonded within 1.22 times the sum of their covalent radii plus 0.1 Å, and hollows of different stacking aren't told apart.", "search": "The learned potential PET-MAD began 36 scans and 80 guesses with the bonds half made, and refined the lowest. Another learned potential climbed from 32 copies of the lowest tops. DFT tried 1 of the lowest paths, and a lower one may exist. Moves between sites and conformers are taken to be faster than the step. One calculator jumped between all these structures, which is the likely cause of any warning on its trajectory's energy.", "known_errors": ["Against 15 barriers of small molecules on Ru, Rh, Ir and NiAl, derived from measurements (three are those of functionals that match molecular beams, one of them RPBE), the mean absolute error was 0.41 eV (46% of the mean size) in rev-vdW-DF2, 0.50 (55%) in r²SCAN+rVV10, 0.35 (39%) in optB88-vdW and 0.16 (18%) in RPBE. On average rev-vdW-DF2 put the 7 from the gas 0.56 eV (77%) too low, the 5 splittings on the surface 0.29 eV (31%) too low and the 3 recombinations 0.28 eV (22%) too high. In rev-vdW-DF2, 29 differences between them of over 0.2 eV (0.87 on average) were 58% off, and 86% had the right sign. So rev-vdW-DF2 missed our pass mark (0.2 eV and 25%, with differences under 50% off and 85% right in sign). RPBE met it. Trends between faces are barely tested. No measured case had a halogen, a precursor or a large ligand, or was on Mo or a silicide.", "In all 26 whole reactions that were checked against tabulated enthalpies (of metal halides, carbonyls and RuO₄), all four methods put the way from the gaseous precursor to the film too far uphill, by a mean 1.6 to 1.9 eV a molecule (47% to 57% of the mean size). Their spread doesn't show this error, and how it's shared among the steps is unknown.", "A random 162 steps were searched again on PET-MAD alone, about three times as hard and from another seed. In rev-vdW-DF2 its top was over 0.1 eV lower (about 14% of a typical barrier) in 24, and that much higher in 11. Only 10 of the lower ones were converged saddles that lead to the products, and those were at most 0.5 eV lower.", "As a test of the program alone, VASP made r²SCAN+rVV10 single points on the same structures for 1099 steps of smaller fragments without spin. Its barriers differed from our DFT code's by a mean 0.004 eV (0.6% of their mean size), and by at most 0.03."], "outcome": "The top is a saddle that was converged on DFT's forces, with a negative curvature along its mode. DFT relaxations from its two sides gave the structures before and after it. Those could stop at 0.05 eV/Å, so either may be a shelf and no true minimum. It's the highest point of a path of several stages, not all of which DFT followed. The reactants are still whole on both sides of this saddle, so it only changes how they're bound. ", "top_above_the_reactants_eV": {"rev-vdW-DF2": 0.42, "r²SCAN+rVV10": 0.39, "optB88-vdW": 0.36, "RPBE": 0.67, "range": "0.31 eV, 67% of their mean size (0.06 eV without RPBE)"}, "reaction_energy_eV": {"rev-vdW-DF2": -0.98, "r²SCAN+rVV10": -1.14, "optB88-vdW": -0.86, "RPBE": -0.41, "range": "0.73 eV, 86% of their mean size (0.28 eV without RPBE)", "signs": "agree"}, "rates": {"about": "By transition-state theory, at kT/h over the highest in free energy of the top and the two sides, with no tunnelling, diffusion or count of equivalent paths. Where two fragments meet, a constant is per site, and is to be multiplied by both coverages. The adsorbate's atoms vibrate harmonically on a rigid slab, with imaginary modes and those under 50 cm⁻¹ raised to that, which understates the entropy of what is loosely bound.", "°C": [200, 300, 400], "forward": {"rev-vdW-DF2_zero_point_change_to_the_top_eV": 0.03, "rev-vdW-DF2_prefactor_over_the_top_at_300_°C_per_s": "4.2e+11", "log10_rate_constant_per_s": {"rev-vdW-DF2": [6.9, 7.7, 8.3], "r²SCAN+rVV10": [7.2, 7.9, 8.4], "optB88-vdW": [7.5, 8.2, 8.7], "RPBE": [4.2, 5.5, 6.4], "range": [3.3, 2.7, 2.3], "range_without_RPBE": [0.6, 0.5, 0.4]}}, "backward": {"rev-vdW-DF2_zero_point_change_to_the_top_eV": 0.01, "rev-vdW-DF2_prefactor_over_the_top_at_300_°C_per_s": "1.5e+13", "log10_rate_constant_per_s": {"rev-vdW-DF2": [-1.8, 0.8, 2.7], "r²SCAN+rVV10": [-3.3, -0.4, 1.6], "optB88-vdW": [0.1, 2.4, 4.0], "RPBE": [1.6, 3.6, 5.0], "range": [4.9, 4.0, 3.4], "range_without_RPBE": [3.4, 2.8, 2.4]}}}, "in_rev-vdW-DF2": {"apart": {"TiCpCl3*": "Cl to 1 Al (×2)", "AlH(CH3)2*": "Al to 2 Al and 2 Ti; C to 1 Al; H to 1 Al and 1 Ti", "AlH(CH3)2Cl*": "Al to 4 Al and 1 Ti; C to 1 Al (×2); H to 2 Ti", "TiCpCl2*": "Ti to 4 Al and 1 Ti; Cl to 1 Al (×2)"}, "along_the_path": {"before": {"eV_against_the_top_on_the_structures_mesh": -0.33, "parting_Ti1–Cl13_Å": 2.38, "forming_Cl13–Al15_Å": 5.25, "bonded": "Cl to 1 Al (×2); Al to 4 Al and 1 Ti; C to 1 Al; H to 1 Al"}, "top": {"eV_against_the_top_on_the_structures_mesh": 0.0, "parting_Ti1–Cl13_Å": 2.44, "forming_Cl13–Al15_Å": 3.48, "bonded": "Cl to 1 Al (×2); Al to 3 Al and 1 Ti; C to 1 Al; H to 1 Al"}, "after": {"eV_against_the_top_on_the_structures_mesh": -0.4, "parting_Ti1–Cl13_Å": 2.62, "forming_Cl13–Al15_Å": 3.03, "bonded": "Ti to 4 Al and 1 Ti; Cl to 1 Al (×3); Al to 3 Al and 1 Ti; H to 1 Al"}}, "at_the_top": {"bonds_to_the_slab_Å": {"Cl12–Al(s)": [2.34], "Cl13–Al(s)": [2.41], "Al15–Al(s)": [2.68, 2.71, 3.12], "Al15–Ti(s)": [2.9], "C16–Al(s)": [2.41], "H24–Al(s)": [1.74]}, "own_bonds_Å": {"Ti1–C2": 2.34, "Ti1–C4": 2.4, "C2–C4": 1.42, "Ti1–C6": 2.41, "C4–C6": 1.41, "Ti1–C8": 2.35, "C6–C8": 1.43, "Ti1–C10": 2.31, "C2–C10": 1.42, "C8–C10": 1.42, "Ti1–Cl12": 2.44, "Ti1–Cl13": 2.44, "Ti1–Cl14": 2.26, "Al15–C16": 2.1, "Al15–C20": 1.99, "Al15–H24": 1.79}, "bader_charge_e": -1.62, "bader_charges_e": {"Ti1": 1.66, "C2": -0.14, "C4": -0.13, "C6": -0.15, "C8": -0.13, "C10": -0.13, "Cl12": -0.79, "Cl13": -0.78, "Cl14": -0.58, "Al15": 1.63, "C16": -0.83, "C20": -0.69}, "work_function_eV": {"clean": 4.27, "with_it": 4.21}, "d_band_centre_of_the_bonded_atoms_when_clean_eV": 1.13, "moment_of_the_cell_μB": 0.65, "largest_move_of_a_slab_atom_Å": 0.15, "wavenumbers_cm-1": "68i 26 33 34 42 64 82 85 95 104 119 126 138 147 152 160 177 193 215 219 233 240 256 259 316 336 399 448 534 581 589 591 592 625 645 671 795 806 819 826 828 895 899 1005 1014 1054 1060 1126 1127 1171 1187 1252 1327 1357 1363 1369 1388 1395 1396 1419 1432 2880 2902 2937 2962 3000 3010 3109 3122 3145 3153 3165", "structure_Å": "Ti1 0.00 0.00 3.18; C2 -1.42 1.06 4.71; H3 -1.13 2.05 5.05; C4 -2.24 0.78 3.59; H5 -2.68 1.51 2.92; C6 -2.31 -0.63 3.44; H7 -2.86 -1.16 2.66; C8 -1.54 -1.21 4.48; H9 -1.38 -2.28 4.63; C10 -0.99 -0.17 5.27; H11 -0.33 -0.29 6.12; Cl12 0.48 -2.27 2.43; Cl13 0.27 2.29 2.39; Cl14 2.06 0.11 4.11; Al15 0.45 5.67 1.59; C16 -1.40 5.21 2.47; H17 -0.96 4.84 3.41; H18 -1.91 6.17 2.66; H19 -2.21 4.48 2.27; C20 1.89 5.32 2.92; H21 1.49 5.41 3.95; H22 2.70 6.06 2.84; H23 2.34 4.32 2.82; H24 0.42 7.45 1.78; Al(s) 0.57 -2.01 0.11; Al(s) 0.67 2.85 0.08; Ti(s) 0.73 5.34 -1.27; Al(s) -1.58 4.62 0.14; Al(s) 0.80 7.90 0.15; Al(s) 3.07 6.19 -0.02"}}, "notes": ["TiCpCl3* is taken as it lands from the gas, with no full bond from its Ti to the slab. A form with one may be much lower, and may be the one in which it lands on another face.", "Whatever has over nine atoms other than H is in a wider cell than the rest. Each energy is taken against its own cell's clean slab."], "doubts": ["Some of these results are doubtful; see the notes after them."], "notes_on_the_results": {"doubts": ["TiCpCl3* has a moment, but r²SCAN+rVV10 would make the whole slab a magnet. So that method ran without spin, and its energy includes rev-vdW-DF2's change with spin, of -0.10 eV.", "TiCpCl3* has a moment in RPBE that differs from rev-vdW-DF2's by over 2 μB, so that energy may include the slab's own magnetism.", "AlH(CH3)2Cl* is 0.19 eV higher in rev-vdW-DF2 in the lowest pose found with no bond past the usual limit.", "TiCpCl2* has a moment, but r²SCAN+rVV10 would make the whole slab a magnet. So that method ran without spin, and its energy includes rev-vdW-DF2's change with spin, of -0.02 eV.", "TiCpCl2* has a moment in RPBE that differs from rev-vdW-DF2's by over 2 μB, so that energy may include the slab's own magnetism.", "The top has a moment, but r²SCAN+rVV10 would make the whole slab a magnet. So that method ran without spin, and its energy includes rev-vdW-DF2's change with spin, of -0.03 eV.", "The top has a moment in RPBE that differs from rev-vdW-DF2's by over 2 μB, so that energy may include the slab's own magnetism."]}, "run_times": ["a search for a fragment's poses with the learned potential PET-MAD (126 atoms): 911 s on 16 vCPUs (AMD EPYC).", "a search for a step's saddles with the learned potential PET-MAD (136 atoms): 7,096 s on 16 vCPUs (Intel Xeon).", "rev-vdW-DF2 search for a saddle and its ends in our DFT code, with the learned potential PET-MAD choosing the steps (136 atoms): 9,786 s on 16 vCPUs (AMD EPYC).", "rev-vdW-DF2 relaxation of a slab in our DFT code (112 atoms): 58 s on 16 vCPUs (AMD EPYC).", "rev-vdW-DF2 single point on a slab in our DFT code, with a search for lower electronic states, 4 runs (112 to 136 atoms): 32 to 2,445 s each on 16 vCPUs (AMD EPYC, Intel Xeon).", "r²SCAN+rVV10 single point on a slab in our DFT code, with a search for lower electronic states, 2 runs (112 to 136 atoms): 96 to 238 s each on 16 vCPUs (AMD EPYC, Intel Xeon).", "optB88-vdW single point on a slab in our DFT code, with a search for lower electronic states, 2 runs (112 to 136 atoms): 53 to 1,782 s each on 16 vCPUs (AMD EPYC, Intel Xeon).", "RPBE single point on a slab in our DFT code, with a search for lower electronic states, 2 runs (112 to 136 atoms): 35 to 704 s each on 16 vCPUs (AMD EPYC).", "searches for saddles and their ends with a learned potential, and not DFT (136 atoms): 31 s on one shared H100.", "rev-vdW-DF2 force constants of an adsorbate by finite differences in our DFT code, 4 runs (136 atoms): 1,508 to 2,413 s each on 16 vCPUs (AMD EPYC, Intel Xeon)."]}